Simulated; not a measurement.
{"title": "Cl* + H* → HCl(g), at neighbouring atoms of two dimers in one row (Si–Cl and Si–H) on Si(001)-2×1, with one As atom as the first atom's partner in its dimer", "sort": "recombinative desorption", "process": "epitaxy on Si from the vapour, or its doping, pretreatment or contamination", "equation": "Cl* + H* → HCl(g)", "surface": "Si(001)-2×1, with one As atom as the first atom's partner in its dimer: rows of dimers, eight to a cell. It is clean but for the reacting site. The site is neighbouring atoms of two dimers in one row (Si and Si), of which the first bears Cl and the second H. In the equation, * marks a group on the surface.", "series": [{"series": "recombinative desorption, as a guest atom changes (reaction: Cl* + H* → HCl(g); crystal: Si; face: (001)-2×1; cover of the other sites: none; at neighbouring atoms of two dimers in one row (Si–Cl and Si–H))", "what_changes": "a guest atom", "here": "with one As atom as the first atom's partner in its dimer"}, {"series": "recombinative desorption, as the reaction changes (crystal: Si; face: (001)-2×1; cover of the other sites: none; site: neighbouring atoms of two dimers in one row; a guest atom: with one As atom as the first atom's partner in its dimer)", "what_changes": "the reaction", "here": "Cl* + H* → HCl(g), at neighbouring atoms of two dimers in one row (Si–Cl and Si–H)"}, {"series": "recombinative desorption, as the crystal changes (reaction: Cl* + H* → HCl(g); face: (001)-2×1; cover of the other sites: none; site: neighbouring atoms of two dimers in one row; a guest atom: with one As atom as the first atom's partner in its dimer)", "what_changes": "the crystal", "here": "Si, at neighbouring atoms of two dimers in one row (Si–Cl and Si–H)"}, {"series": "recombinative desorption, as the cover of the other sites changes (reaction: Cl* + H* → HCl(g); crystal: Si; face: (001)-2×1; a guest atom: with one As atom as the first atom's partner in its dimer; at neighbouring atoms of two dimers in one row (Si–Cl and Si–H))", "what_changes": "the cover of the other sites", "here": "none"}], "method": {"slab": "The slab has 7 atomic layers, and was built at the bulk's r²SCAN+rVV10 lattice constants. Its lowest two layers are held, as is the underside's ending of H. The top's reconstruction and cover were chosen, and weren't tested against others. For this record DFT relaxed all but the 64 held atoms of the slab's 146 (Si₁₁₁AsH₃₃Cl), in a periodic cell of 15.37 by 15.37 Å at 90° (2.36 nm²) that is 22.5 Å high.", "dft": "Plane-wave PAW DFT in our DFT code, with a cutoff of 510 eV (around which the plane waves fade out), the single k-point (0.25, 0.25), Gaussian smearing of 0.02 eV and a dipole correction. Each gas is one molecule in a box, at the same cutoff. Structures were converged on r²SCAN+rVV10's own forces, to 0.03 eV/Å unless a doubt says otherwise, by our optimiser, in which a learned potential only chooses the next point. Each energy is then a single point with a search for lower electronic states, magnetic ones included. The values in HSE06-D3(BJ), rev-vdW-DF2 and RPBE are such single points on r²SCAN+rVV10's structures, and not those methods' own minima or saddles. RPBE has no dispersion term, so can put a state that dispersion binds, as it does a large adsorbed molecule, far too high.", "search": "Paths were searched with the potential PET-MAD (PET-MAD-S 1.6, learned from r²SCAN without spin), with D3(BJ) added. From 1 choice of reacting atoms it relaxed 80 poses with the bonds half made, tried to climb from 1 of them to saddles, and drove the bonds from 10 other starts, and found 10 paths, repeats included. One of the lowest paths was then tried in DFT. Each saddle has a negative curvature in DFT, and was followed down on both sides. A lower path, or another reaction altogether, may exist.", "zero_point_terms": "They are harmonic, from the vibrations of 9 atoms at and around the reacting bonds, with all the others held. Each is for r²SCAN+rVV10's own states, and needn't suit a method whose value is between others.", "warnings": "The optimiser's points go through the program's interface for dynamics, which can warn of a trajectory's energy whenever the search jumps to an unrelated structure. A real change of electronic state at a given structure shows against its single point, and is then listed as a doubt."}, "known_errors": ["This sort of step missed our check against measurements. Against 6 measured barriers to the desorption of H₂ from Si, Ge and diamond, and of HCl and HBr from Ge, with zero-point terms added and the lowest of our mechanisms for each, r²SCAN+rVV10 was off by 0.33 eV on average (15% of their mean size), and too high in 4. On the same structures the error was 0.34 eV (15%) in HSE06-D3(BJ), 0.43 eV (19%) in rev-vdW-DF2, 0.49 eV (21%) in RPBE. Of 8 differences over 0.3 eV between those cases, r²SCAN+rVV10 had the right sign in 8, and was off by 0.63 eV (39%) on average. Most of the references rest on desorption peaks with an assumed prefactor, and are uncertain by about 15%. The largest misses, on diamond, are each for one mechanism. ", "In 94 random steps of this kind, a second search with two to four times the tries found a path more than 0.1 eV lower, or one with no barrier, in 6, where barriers averaged 1.0 eV. Six slower ones hadn't ended, and neither search can find a mechanism that wasn't among its routes.", "On our structures, mostly of non-metals, VASP's single points repeated 133 of r²SCAN+rVV10's barriers to 0.008 eV on average (1% of their mean size), and 159 reaction energies to 0.012 eV (1%). A finer k-mesh moved such values by under 0.01 eV on average (under 1%), and by 0.17 eV at most.", "Energies are electronic ones, extrapolated to no smearing, with no zero-point, thermal or entropy terms and no spin–orbit coupling. They hold for this slab and coverage, and the slab's size wasn't varied for this case."], "doubts": ["Some of these results are doubtful; see the notes after them."], "reacting_bonds": {"site_and_mechanism": "the two groups join and leave", "bonds_to_form": ["Cl146–H145"], "bonds_to_break": ["Si15–H145"], "bonds_free_to_break_or_stay": ["Si11–Cl146"]}, "outcome": "One saddle was found on the path.", "values": [{"quantity": "barrier", "definition": "The energy of the saddle less that of the surface before the step.", "eV": {"r²SCAN+rVV10": 3.03, "HSE06-D3(BJ)": 2.98, "rev-vdW-DF2": 2.76, "RPBE": 2.74}, "agreement": "The slab's 3 methods with dispersion span 0.27 eV, or 9% of r²SCAN+rVV10's value.", "zero_point_term_to_add_eV": {"r²SCAN+rVV10": -0.06}}, {"quantity": "reaction energy", "definition": "The energy of the products apart less that of the surface before the step. It's negative where the step releases energy. The surface after is the lowest of 3 relaxed forms.", "eV": {"r²SCAN+rVV10": 3.01, "HSE06-D3(BJ)": 2.95, "rev-vdW-DF2": 2.74, "RPBE": 2.42}, "agreement": "The slab's 3 methods with dispersion agree on the sign, and span 0.27 eV, or 9% of r²SCAN+rVV10's value. RPBE, without dispersion, has the same sign as r²SCAN+rVV10.", "zero_point_term_to_add_eV": {"r²SCAN+rVV10": -0.08}}, {"quantity": "reaction energy before anything leaves", "definition": "The energy of the path's end less that of the surface before the step.", "eV": {"r²SCAN+rVV10": 3.04, "HSE06-D3(BJ)": 2.99, "rev-vdW-DF2": 2.77, "RPBE": 2.75}, "agreement": "The slab's 3 methods with dispersion agree on the sign, and span 0.27 eV, or 9% of r²SCAN+rVV10's value. RPBE, without dispersion, has the same sign as r²SCAN+rVV10.", "zero_point_term_to_add_eV": {"r²SCAN+rVV10": -0.05}}, {"quantity": "desorption energy of what leaves", "definition": "The energy of the products apart less that of the path's end. It includes the surface's relaxation afterwards, and no barrier to it was searched for.", "eV": {"r²SCAN+rVV10": -0.03, "HSE06-D3(BJ)": -0.05, "rev-vdW-DF2": -0.03, "RPBE": -0.33}, "agreement": "The slab's 3 methods with dispersion agree on the sign, and span 0.02 eV.", "zero_point_term_to_add_eV": {"r²SCAN+rVV10": -0.03}}], "rate_constants": {"about": "log₁₀ of rates in s⁻¹ over one saddle at one site, by harmonic transition-state theory. Each takes its method's energies, and r²SCAN+rVV10's quantum vibrations of the atoms that the zero-point terms cover, with those under 50 cm⁻¹ raised to that. The spread is that of the methods with dispersion. It isn't the whole error, since tunnelling, other paths, anharmonic motion and the other atoms' entropy are left out. None is given where a barrier is too low for the theory, or from a molecule that the method binds by under 3kT. They haven't been checked against measurements, and aren't rates of growth or etching.", "tables": [{"of": "From the surface before the step over the saddle.", "rates": [{"celsius": 400, "log10_per_second": {"r²SCAN+rVV10": -7.9, "HSE06-D3(BJ)": -7.5, "rev-vdW-DF2": -5.9, "RPBE": -5.8}, "spread_in_decades": 2.0}, {"celsius": 600, "log10_per_second": {"r²SCAN+rVV10": -2.7, "HSE06-D3(BJ)": -2.4, "rev-vdW-DF2": -1.1, "RPBE": -1.0}, "spread_in_decades": 1.6}, {"celsius": 800, "log10_per_second": {"r²SCAN+rVV10": 0.6, "HSE06-D3(BJ)": 0.8, "rev-vdW-DF2": 1.9, "RPBE": 2.0}, "spread_in_decades": 1.3}, {"celsius": 1000, "log10_per_second": {"r²SCAN+rVV10": 2.9, "HSE06-D3(BJ)": 3.1, "rev-vdW-DF2": 3.9, "RPBE": 4.0}, "spread_in_decades": 1.0}]}]}, "notes": ["Where two minima follow each other on the path, the saddle between them wasn't located. They can differ in conformation or in bonding.", "HSE06-D3(BJ)'s values are less sure, since the program warned of the surface before the step, the saddle, the path's end and the surface after the step (dispersion reference change)."], "states": {"about": "All of these are r²SCAN+rVV10's, unless a key names another method. An atom's number is its place in the cell, and a bonded neighbour is any atom within about 1.3 times the sum of the covalent radii, which at a saddle can be a mere contact. Energies count from the surface before the step, with any arriving gas far away. An imaginary wavenumber is from DFT's curvature along a direction that the optimiser's model gave, so its size is a lower limit. Stiff vibrations are the harmonic ones above 1300 cm⁻¹, of the atoms around the reacting bonds alone. Bader's charges are left out where their basins were doubtful, and on a slab with covalent bonds between like atoms, where their signs can mislead. Löwdin's are on another scale, and are too positive by the electrons that their orbitals miss, as their mean shows. Atoms' moments are Hirshfeld's. A slab's gap and edges are those of the whole thin slab at its k-points, surface states and underside included, so they aren't the material's own. Those points omit Γ, so they can overstate even the slab's gap, and serve only to compare states. Where a molecule has no bound empty level, its LUMO is a state of its box. The dipole is the whole cell's, and is positive where its positive end is on top.", "in_order": [{"state": "the surface before the step", "is": "a minimum", "energy_eV": 0.0, "lengths_Å": {"Cl146–H145": 3.86, "Si15–H145": 1.49, "Si11–Cl146": 2.08}, "stiff_vibrations_per_cm": [2174], "bonded_neighbours_Å": {"Si11": "Cl146 2.08, Si23 2.36, Si27 2.36, As12 2.44", "Si15": "H145 1.49, Si27 2.35, Si31 2.36, Si16 2.40", "H145": "Si15 1.49", "Cl146": "Si11 2.08"}, "loewdin_charges_e": {"Si11": 0.45, "Si15": 0.17, "H145": -0.03, "Cl146": -0.23, "mean of all atoms": 0.04}, "moments_muB": {"cell": 1.0, "Si16": 0.59}, "gap_eV": {"r²SCAN+rVV10": 0.65, "HSE06-D3(BJ)": 1.03}, "band_edges_from_the_vacuum_eV": {"r²SCAN+rVV10": {"highest_filled": -5.4, "lowest_empty": -4.75}, "HSE06-D3(BJ)": {"highest_filled": -5.58, "lowest_empty": -4.55}}, "dipole_e_Å": -0.38}, {"state": "the path's start", "is": "a minimum", "energy_eV": 0.0, "lengths_Å": {"Cl146–H145": 3.86, "Si15–H145": 1.49, "Si11–Cl146": 2.08}}, {"state": "the saddle", "is": "a saddle", "energy_eV": 3.03, "lengths_Å": {"Cl146–H145": 1.29, "Si15–H145": 4.17, "Si11–Cl146": 2.77}, "angles_deg": {"Si15–H145–Cl146": 89, "Si11–Cl146–H145": 89}, "imaginary_wavenumber_per_cm": 101, "stiff_vibrations_per_cm": [2866], "bonded_neighbours_Å": {"Si11": "Si27 2.32, Si23 2.33, As12 2.40", "Si15": "Si27 2.37, Si31 2.39, Si16 2.40", "H145": "Cl146 1.29", "Cl146": "H145 1.29"}, "loewdin_charges_e": {"Si11": 0.32, "Si15": -0.17, "H145": 0.29, "Cl146": -0.04, "mean of all atoms": 0.04}, "moments_muB": {"cell": 1.0, "Si16": 0.53}, "gap_eV": {"r²SCAN+rVV10": 0.32, "HSE06-D3(BJ)": 0.62}, "dipole_e_Å": -0.06}, {"state": "intermediate 1", "is": "a minimum", "energy_eV": 3.02, "lengths_Å": {"Cl146–H145": 1.3, "Si15–H145": 4.56, "Si11–Cl146": 2.74}}, {"state": "the path's end", "is": "a minimum", "energy_eV": 3.04, "lengths_Å": {"Cl146–H145": 1.29, "Si15–H145": 5.33, "Si11–Cl146": 2.76}, "stiff_vibrations_per_cm": [2894], "bonded_neighbours_Å": {"Si11": "Si27 2.33, Si23 2.33, As12 2.39", "Si15": "Si27 2.36, Si31 2.39, Si16 2.40", "H145": "Cl146 1.29", "Cl146": "H145 1.29"}, "loewdin_charges_e": {"Si11": 0.32, "Si15": -0.17, "H145": 0.29, "Cl146": -0.03, "mean of all atoms": 0.04}, "moments_muB": {"cell": 1.0, "Si16": 0.54}, "gap_eV": {"r²SCAN+rVV10": 0.32, "HSE06-D3(BJ)": 0.62}, "dipole_e_Å": -0.06}, {"state": "the surface after the step", "is": "a minimum", "bonded_neighbours_Å": {"Si11": "Si23 2.35, Si27 2.35, As12 2.42", "Si15": "Si16 2.31, Si27 2.33, Si31 2.33"}, "loewdin_charges_e": {"Si11": 0.14, "Si15": 0.23, "mean of all atoms": 0.04}, "moments_muB": {"cell": 1.0, "Si11": 0.57}, "gap_eV": {"r²SCAN+rVV10": 0.6, "HSE06-D3(BJ)": 0.97}, "band_edges_from_the_vacuum_eV": {"r²SCAN+rVV10": {"highest_filled": -5.33, "lowest_empty": -4.72}, "HSE06-D3(BJ)": {"highest_filled": -5.48, "lowest_empty": -4.52}}, "dipole_e_Å": -0.32}, {"state": "the leaving gas", "is": "a molecule of HCl", "lengths_Å": {"Cl146–H145": 1.28}, "stiff_vibrations_per_cm": [2975], "bonded_neighbours_Å": {"H145": "Cl146 1.28", "Cl146": "H145 1.28"}, "loewdin_charges_e": {"H145": 0.28, "Cl146": -0.19, "mean of all atoms": 0.05}, "homo_lumo_gap_eV": {"r²SCAN+rVV10": 7.77, "HSE06-D3(BJ)": 8.29}}]}, "structures": {"about": "Positions in Å of the reacting groups and the atoms that hold them, with the vacuum along +z. The slab is periodic in its plane, so two bonded atoms may be printed a cell apart. The minima and saddles are r²SCAN+rVV10's.", "the path's start": "Si11 8.51 7.69 14.93; As12 10.94 7.67 15.20; Si15 8.38 11.54 14.99; Si16 10.77 11.49 14.93; Si23 7.81 5.78 13.73; Si27 7.81 9.62 13.76; Si31 7.81 13.50 13.81; H145 7.87 11.50 16.39; Cl146 7.71 7.67 16.85", "the saddle": "Si11 8.61 7.75 14.55; As12 10.92 7.68 15.14; Si15 8.28 11.55 15.30; Si16 10.64 11.50 14.92; Si23 7.78 5.74 13.71; Si27 7.80 9.79 13.79; Si31 7.83 13.40 13.85; H145 8.95 8.09 17.53; Cl146 7.79 7.66 17.19", "the path's end": "Si11 8.62 7.75 14.55; As12 10.93 7.67 15.15; Si15 8.27 11.55 15.30; Si16 10.64 11.49 14.93; Si23 7.78 5.75 13.71; Si27 7.80 9.79 13.78; Si31 7.83 13.40 13.85; H145 8.23 6.66 17.44; Cl146 7.68 7.79 17.14"}, "notes_on_the_results": {"doubts": ["At the saddle none of the step's own bonds is clearly forming or breaking: each is either well beyond a bond's length or little changed by the unstable mode, in which H145 moves most. So it's either a very loose saddle or that of another motion on the way, such as a group's turning. Values that rest on it are this path's, and a better path may lie lower."]}, "run_times": ["relaxations with the learned potential PET-MAD and D3(BJ) (146 atoms): 65 s on 8 vCPUs (AMD EPYC).", "r²SCAN+rVV10 relaxation in our DFT code, with the learned potential PET-MAD choosing the steps, 6 runs (144 to 146 atoms): 191 to 1,013 s each on 16 vCPUs (AMD EPYC).", "r²SCAN+rVV10 single point in our DFT code, with a search for lower electronic states, 10 runs (144 to 146 atoms): 109 to 331 s each on 16 vCPUs (AMD EPYC, Intel Xeon).", "search for the step's paths with the learned potential PET-MAD and D3(BJ) (146 atoms): 570 s on 16 vCPUs (Intel Xeon).", "r²SCAN+rVV10 search for saddles and their ends in our DFT code, with the learned potential PET-MAD choosing the steps (146 atoms): 4,475 s on 16 vCPUs (AMD EPYC).", "r²SCAN+rVV10 relaxation of a molecule in our DFT code, with the learned potential PET-MAD choosing the steps (2 atoms): 23 s on 8 vCPUs (AMD EPYC).", "r²SCAN+rVV10 single point of a molecule in our DFT code, with a search for lower electronic states (2 atoms): 24 s on 8 vCPUs (AMD EPYC).", "rev-vdW-DF2 single point of a molecule in our DFT code, with a search for lower electronic states (2 atoms): 13 s on 8 vCPUs (AMD EPYC).", "RPBE single point of a molecule in our DFT code, with a search for lower electronic states (2 atoms): 8 s on 8 vCPUs (AMD EPYC).", "HSE06-D3(BJ) single point of a molecule in our DFT code, with a search for lower electronic states (2 atoms): 13 s on 8 vCPUs (AMD EPYC).", "rev-vdW-DF2 single point in our DFT code, with a search for lower electronic states (146 atoms): 111 s on 16 vCPUs (AMD EPYC).", "RPBE single point in our DFT code, with a search for lower electronic states (146 atoms): 86 s on 16 vCPUs (AMD EPYC).", "HSE06-D3(BJ) single point in our DFT code, with a search for lower electronic states (146 atoms): 18 s on one H200.", "rev-vdW-DF2 single points on 3 structures in our DFT code, with a search for lower electronic states (146 atoms): 377 s on 16 vCPUs (AMD EPYC).", "RPBE single points on 3 structures in our DFT code, with a search for lower electronic states (146 atoms): 315 s on 16 vCPUs (AMD EPYC).", "HSE06-D3(BJ) single points on 3 structures in our DFT code, with a search for lower electronic states (146 atoms): 63 s on one H200.", "r²SCAN+rVV10 force constants by finite differences in our DFT code, 4 runs (144 to 146 atoms): 1,254 to 1,876 s each on 16 vCPUs (AMD EPYC).", "r²SCAN+rVV10 force constants by finite differences in our DFT code (2 atoms): 26 s on 8 vCPUs (AMD EPYC)."]}